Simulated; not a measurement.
{"formula": "Cs4BeBi2", "space_group": "R-3m", "property": "electric field gradients and quadrupole couplings", "method": {"name": "r²SCAN+rVV10", "program": "dft", "known_error": "In our tests on 74 crystals, 83 quadrupole couplings of various elements lay typically 10% from the measured ones, and within 25% four times in five, though small ones can be far off."}, "notes": ["The gradients are for atoms at rest. Vzz is the tensor's principal value of largest size. A coupling is the size of eQVzz/h, for the isotope's tabulated quadrupole moment Q (Stone, IAEA, INDC(NDS)-0833, 2021, and for Bi arXiv:2503.19488). A site's number counts its element's sites in the structure's order. The gradients are calculated with harder PAW data than usual, which can change the gradients at elements other than Bi by about a tenth.", "Spin–orbit coupling is left out, which can move the gradients at and beside Bi. In our tests it moved some heavy elements' by next to nothing, and Bi's in Bi₂Se₃ by over half.", "The remaining notes are on the crystal's structure and ground state.", "Without spin–orbit coupling, the gap in r²SCAN+rVV10 of a compound of Pb, Bi or Po can be far wider than the real one, as it is in PbTe and Bi₂Te₃.", "With spin–orbit coupling a gap in r²SCAN+rVV10 is usually too narrow, so it needn't be nearer the real one than the gap without."], "structure": {"cell": {"a": 6.458, "c": 29.758}, "sites": [["Cs", "6c", 0, 0, 0.2077], ["Cs", "6c", 0, 0, 0.3625], ["Be", "3a", 0, 0, 0], ["Bi", "6c", 0, 0, 0.0785]], "relaxed_in": "r²SCAN+rVV10", "starting_structure": "a calculated one from the Alexandria database"}, "values": {"sites": {"Cs1": {"Vzz_1e21_V_per_m2": 0.77, "asymmetry": 0.0, "isotope": "133Cs", "quadrupole_coupling_size_MHz": 0.064, "highest_NQR_line_MHz": 0.014}, "Cs2": {"Vzz_1e21_V_per_m2": 6.21, "asymmetry": 0.0, "isotope": "133Cs", "quadrupole_coupling_size_MHz": 0.515, "highest_NQR_line_MHz": 0.11}, "Be": {"Vzz_1e21_V_per_m2": -1.04, "asymmetry": 0.0, "isotope": "9Be", "quadrupole_coupling_size_MHz": 1.33, "highest_NQR_line_MHz": 0.663}, "Bi": {"Vzz_1e21_V_per_m2": -6.66, "asymmetry": 0.0, "Vzz_axis": "along c (towards a neighbouring Be)", "isotope": "209Bi", "quadrupole_coupling_size_MHz": 68.0, "highest_NQR_line_MHz": 11.3}}}, "ground_state": {"method": "r²SCAN+rVV10", "program": "dft", "energy_above_hull_meV_per_atom": 45, "magnetic_order": "none"}, "notes_on_the_results": {"notes": ["By Löwdin's projections, Bi's p orbital along the axis of Vzz holds 1.20 electrons, and the two across it 1.30 each on average. These counts move charge from anions to cations, so they compare only between sites with like neighbours, and to about 0.03 electron. In our tests an imbalance of under 0.2 electron followed the gradient poorly."]}, "run_times": {"this_property": ["r²SCAN+rVV10 single point with electric field gradients (7 atoms, 108 k-points, 800 eV cutoff): 2.1 min on 4 vCPUs (Intel Xeon).", "r²SCAN+rVV10 single point (7 atoms, 108 k-points): 19 s on 4 vCPUs (Intel Xeon).", "Together these used 9.6 vCPU-minutes."]}}